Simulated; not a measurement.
{"formula": "MgCd2ZnTe4", "space_group": "I-4", "property": "point defect", "of": {"defect": "Li on Cd's site", "site": ["Cd", "2c", 0, 0.5, 0.25]}, "method": {"name": "HSE06 supercell at one k-point, with the atoms held where r²SCAN+rVV10 left them after a search in PBEsol, and corrected for its size", "program": "VASP 6.6.1, with our DFT code for the band gap and the permittivities, and pydefect 0.10.1 for the correction", "known_error": "Only two deep acceptors' levels were checked, which were 0.06 and 0.13 eV deeper than measured."}, "notes": ["Only the nearest neighbours are listed, so longer bonds may be left out.", "A shallow level's depth isn't the hybrid's own, since the model takes its mass and permittivity from the study in r²SCAN.", "The remaining notes are on the crystal's structure and ground state.", "The gap in r²SCAN+rVV10 is typically 20 to 30% too narrow, by our tests.", "With spin–orbit coupling a gap in r²SCAN+rVV10 is usually too narrow, so it needn't be nearer the real one than the gap without."], "caution": "Some of these results are doubtful; see the notes after them.", "values": {"host_band_gap_eV": 2.14, "stable_charges": [0, -1], "transition_levels": [{"charges": "0/-1", "above_valence_band_eV": 0.1, "below_conduction_band_eV": 2.04, "kind": "shallow acceptor"}]}, "structure": {"cell": {"a": 6.387, "c": 12.766}, "sites": [["Mg", "2a", 0, 0, 0], ["Cd", "2b", 0, 0, 0.5], ["Cd", "2c", 0, 0.5, 0.25], ["Zn", "2d", 0, 0.5, 0.75], ["Te", "8g", 0.2345, 0.2593, 0.8711]], "relaxed_in": "r²SCAN+rVV10", "starting_structure": "a calculated one from the Open Quantum Materials Database"}, "ground_state": {"method": "r²SCAN+rVV10", "program": "our DFT code", "energy_above_hull_meV_per_atom": 8, "magnetic_order": "none"}, "notes_on_the_results": {"notes": ["Charges from +1 to −1 were calculated, in a supercell of 48 atoms whose images lie 11.9 Å apart. There, at one mean-value k-point, away from Γ, VASP relaxed nine defect structures with PBEsol, and then, with r²SCAN+rVV10, the best at each charge that the defect held. A relaxation stops, often at its first step in the second functional, once it is predicted to gain under 4 meV more in the first or 8 meV in the second, and that gain is counted. One that runs out of steps may have up to 50 meV left. The size correction (after Kumagai and Oba) uses a static permittivity of 9.5 to 9.6 by axis. Of two sites it is on the one that is lowest at a charge of −1, by 0.02 eV in PBEsol. Its other charges were started only there, and on another site its levels may differ.", "VASP then ran HSE06 on three of the defect's structures and on the perfect cell, with the atoms held. Those are the states that were stable in r²SCAN or might become so, and the hybrid hasn't tested any other charge. The valence-band top is the perfect cell's highest level, moved by r²SCAN's step from its k-point to the true top, and the gap of 2.1 eV is HSE06's by our DFT code. These values leave out spin–orbit coupling, which narrows the ground state's gap by 0.26 eV.", "As the Fermi level rises through the gap, the defect's charge goes from 0 to −1. (0/−1) is shallow: no deeper state of its hole was found, and a hydrogen-like model with a calculated band mass of 0.69 free-electron masses binds it by roughly 0.1 eV. No positive state was found to be stable in the gap (though +1 misses by only 0.03 eV).", "Counting from the valence-band top, the study from r²SCAN+rVV10's energies, in the same gap, has (0/−1) shallow, about 0.1 eV from the valence-band top by a hydrogen-like model.", "At a charge of −1, it has 4 Te at 2.75 Å, where Cd had 4 Te at 2.83 Å.", "In HSE06 some of the charge is in a band at a charge of 0, so that state is left out.", "These further numbers aren't settled. A state at a charge of 0 isn't counted, since some of the charge is in a band. If it is counted, then by HSE06's own states, at +1, 0 and −1, (0/−1) lies 0.19 eV above the valence-band top. The energy of so spread a hole depends on the cell. At its one k-point, the perfect crystal's highest filled level lies 0.10 eV below the valence-band top, and the hole gains up to 0.08 eV by exchange with itself."]}, "run_times": {"this_property": ["Our DFT code, r²SCAN single point, 2 runs (8 atoms): 14 s (128 k-points) and 20 s (32 k-points) on 4 vCPUs.", "Our DFT code, r²SCAN single point with band energies (8 atoms, 32 k-points, bands at 49 k-points): 5 s on 16 vCPUs (AMD EPYC).", "Our DFT code, r²SCAN single point with band energies, 2 runs (8 atoms): 6 s (75 k-points, bands at 4 k-points) and 12 s (32 k-points, bands at 13 k-points) on 4 vCPUs.", "Our DFT code, HSE06 single point with band energies (8 atoms, 32 k-points, bands at 1 k-point): 43 s on 16 vCPUs (Intel Xeon).", "Our DFT code, r²SCAN DFPT Γ-point phonons, permittivity and Born charges with their ground state (8 atoms, 75 k-points, 7×7×7 k-mesh for the density and further k-points of its own for the field's response): 3.4 min on 4 vCPUs (Intel Xeon 6975P-C).", "pydefect, finite-size charge corrections, 10 runs: 2 to 3 s each on 4 vCPUs, summing to 22 s.", "Its runs, timed or not, include those on the perfect crystal, and the semilocal search for the defect's structures."]}}